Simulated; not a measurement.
{"formula": "PbDyCuSe3", "space_group": "Pnma", "property": "electric field gradients and quadrupole couplings", "method": {"name": "r²SCAN", "program": "our DFT code", "known_error": "In our tests on 74 crystals, 83 quadrupole couplings of various elements lay typically 10% from the measured ones, and within 25% four times in five, though small ones can be far off."}, "notes": ["The gradients are for atoms at rest. Vzz is the tensor's principal value of largest size. A coupling is the size of eQVzz/h, for the isotope's tabulated quadrupole moment Q (Stone, IAEA, INDC(NDS)-0833, 2021). A site's number counts its element's sites in the structure's order.", "Spin–orbit coupling is left out, which can move the gradients at and beside Pb. In our tests it moved some heavy elements' by next to nothing, and Bi's in Bi₂Se₃ by over half.", "We haven't compared a gradient at Pb with measurement, so the known error doesn't cover it.", "Any hyperfine field from the 4f moments of Dy is left out.", "The remaining notes are on the crystal's structure and ground state.", "Dy is calculated as trivalent, with its 4f electrons held in the core, so their moment and levels are left out. Its PAW file is pslibrary's, regenerated with an added f projector that was set by agreement with VASP.", "r²SCAN puts Cu's and Ag's filled d levels too high, so such a compound's gap is typically 0.6 to 1.1 eV too narrow, and can close.", "With spin–orbit coupling a gap in r²SCAN is usually too narrow, so it needn't be nearer the real one than the gap without.", "The ground state's values with spin–orbit coupling are our DFT code's without it, plus the changes that VASP finds in r²SCAN, since our DFT code can't add it with our PAW files that hold 4f electrons in the core."], "caution": "The crystal's structure or ground state is in some doubt; see the notes after the results.", "structure": {"cell": {"a": 10.607, "b": 4.05, "c": 13.555}, "sites": [["Pb", "4c", 0.2219, 0.25, 0.004], ["Dy", "4c", 0.4795, 0.25, 0.2427], ["Cu", "4c", 0.2643, 0.25, 0.7215], ["Se", "4c", 0.0893, 0.25, 0.6066], ["Se", "4c", 0.2334, 0.25, 0.3293], ["Se", "4c", 0.453, 0.25, 0.6156]], "relaxed_in": "r²SCAN", "starting_structure": "a calculated one from the Materials Project"}, "values": {"sites": {"Pb": {"Vzz_1e21_V_per_m2": -6.28, "asymmetry": 0.13}, "Dy": {"Vzz_1e21_V_per_m2": null}, "Cu": {"Vzz_1e21_V_per_m2": -1.32, "asymmetry": 0.23, "Vzz_axis": "towards a neighbouring Se", "isotope": "63Cu", "quadrupole_coupling_size_MHz": 7.0, "highest_NQR_line_MHz": 3.53}, "Se1": {"Vzz_1e21_V_per_m2": 5.48, "asymmetry": 0.39}, "Se2": {"Vzz_1e21_V_per_m2": -12.2, "asymmetry": 0.28}, "Se3": {"Vzz_1e21_V_per_m2": 6.37, "asymmetry": 0.3}}}, "ground_state": {"method": "r²SCAN", "program": "our DFT code", "energy_above_hull_meV_per_atom": 0, "magnetic_order_without_4f_moments": "none"}, "notes_on_the_results": {"notes": ["In 10²¹ V/m², Vzz comes out as +1.35 (asymmetry 0.23) at Dy. That isn't given as a value, since the 4f electrons are frozen as a round shell, which leaves out their own gradient.", "By Löwdin's projections, Cu's d orbitals hold 9.79 electrons, and dxy + dx²−y² − (dxz + dyz)/2 − dz² is +0.01, with z along the axis of Vzz. These counts move charge from anions to cations, so they compare only between sites with like neighbours, and to about 0.03 electron. A positive imbalance makes Vzz more positive, but uneven p orbitals, which aren't counted, often outweigh it.", "The remaining notes are on the crystal's structure and ground state.", "The ground state's band edges weren't searched for again with spin–orbit coupling, so its gap with that may be too wide."]}, "run_times": {"this_property": ["Our DFT code, r²SCAN single point with electric field gradients (24 atoms, 72 k-points): 23 s on 16 vCPUs (AMD EPYC).", "Our DFT code, r²SCAN single point (24 atoms, 72 k-points): 29 s on 16 vCPUs (AMD EPYC).", "Together these used 14 vCPU-minutes."]}}